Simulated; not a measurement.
{"formula": "Hf3PSe3", "space_group": "I4_132", "property": "relaxed structure and formation energy", "method": {"name": "r²SCAN", "program": "dft", "known_error": "On compounds other than oxides and halides in our tests, it missed measured formation enthalpies by 0.06 eV per atom and volumes by 1.6% on average. Its competing phases and elements may have used any of our builds. Put on one zero, their energies agreed within 0.13 meV per atom in nine of ten, but about one magnetic run in fifty ended in another state."}, "notes": ["A learned potential took the relaxation's first steps, and DFT finished it. No distortion of lower symmetry was looked for, except any that an order of spins or orbitals brings, so the crystal may be unstable against one.", "The values with spin–orbit coupling rest on a further run, with no atom moved. All the others leave it out.", "The hull is built from a list of measured and predicted phases of these elements, in the same method. Most of those were relaxed by a learned potential and then loosely by DFT, which in a few left the potential's cell as it was.", "In our tests the cohesive energies of 22 transition metals missed by 0.4 eV per atom on average, and a compound carries its elements' errors in proportion.", "The formation energy is relative to hcp Hf, black P (measured enthalpies usually start from red P or else from white P, which lies higher) and trigonal Se.", "Our list of phases has no other structure of this formula, so none was compared."], "caution": "Some of these results are doubtful; see the notes after them.", "values": {"formation_energy_eV_per_atom": -1.488, "energy_above_hull_meV_per_atom": 0, "cohesive_energy_eV_per_atom": 5.78, "band_gap_eV": 0.13, "gap_is_direct": false, "least_direct_gap_eV": 0.38, "density_g_per_cm3": 8.97, "volume_Å3_per_atom": 21.25, "magnetic_order": "none", "formation_energy_with_spin_orbit_eV_per_atom": -1.484, "band_gap_with_spin_orbit_eV": 0.06, "least_direct_gap_with_spin_orbit_eV": 0.37, "dimensions_of_bonding": 3, "is_polar": false, "nearest_neighbours_Å": {"Hf–P": 2.53, "Hf–Se": 2.7}, "neighbours": {"Hf": "2 P at 2.53 Å, 4 Se (2 at 2.70 and 2 at 2.78 Å) and 1 Hf at 3.40 Å [HfP₂Se₄ octahedron, angles 83 to 95°]", "P": "6 Hf at 2.53 Å", "Se": "4 Hf (2 at 2.70 and 2 at 2.78 Å)"}, "lowest_mixture_of_other_formulas": [{"formula": "HfSe2", "space_group": "P-3m1", "share_of_atoms": 0.429, "formation_energy_eV_per_atom": -1.554, "structure_is_from": "the Materials Project"}, {"formula": "HfP", "space_group": "P6_3/mmc", "share_of_atoms": 0.286, "formation_energy_eV_per_atom": -1.437, "structure_is_from": "the Materials Project"}, {"formula": "HfSe", "space_group": "P-6m2", "share_of_atoms": 0.286, "formation_energy_eV_per_atom": -1.331, "structure_is_by_analogy": true}], "energy_above_that_mixture_meV_per_atom": -31}, "structure": {"cell": {"a": 10.597}, "sites": [["Hf", "24g", 0.125, 0.1136, 0.3636], ["P", "8a", 0.125, 0.125, 0.125], ["Se", "24h", 0.125, 0.3788, 0.8712]], "relaxed_in": "r²SCAN", "before_relaxation": {"source": "a calculated one from the Alexandria database", "space_group": "I4_132", "cell": {"a": 10.615}, "sites": [["Hf", "24g", 0.125, 0.1139, 0.3639], ["P", "8a", 0.125, 0.125, 0.125], ["Se", "24h", 0.125, 0.38, 0.87]]}}, "notes_on_the_results": {"notes": ["With a gap as narrow as this crystal's, r²SCAN can put the wrong valley lowest, as it does in Ge.", "Through its 2 P and 4 Se, Hf shares edges with 9 Hf, and corners with 4 Hf (Hf–P/Se–Hf 174 to 176°).", "The relaxed crystal is itself among the listed phases, one from Alexandria.", "No moments survive from a start with parallel spins.", "The band gap is indirect, from a point near k = (0.33, 0, 0) to a point near k = (0.67, 0.33, 0.33). The least direct gap lies at a point near k = (0.58, 0.42, 0). Here k is in the reciprocal axes of the conventional cell.", "In r²SCAN, a gap as narrow as this crystal's is often half the real one, or less."]}, "run_times": {"relaxation_and_ground_state": ["The learned potential PET-MAD, first guess at the structure, which DFT may not use (28 atoms): 13 s on 4 vCPUs (Intel Xeon).", "r²SCAN single point, 5 runs (28 atoms): from 19 s (3×3×3 k-mesh, light settings) to 64 s (3×3×3 k-mesh, spin-polarised) on 4 vCPUs (Intel Xeon), summing to 2.6 min.", "r²SCAN relaxation (28 atoms, 32 k-points, 5 steps): 35 s on 4 vCPUs (AMD EPYC 9R45).", "r²SCAN single point with band energies, 2 runs (28 atoms, 4×4×4 k-mesh): 68 s (bands at 19 k-points) and 3.0 min (bands at 20 k-points) on 4 vCPUs (Intel Xeon).", "r²SCAN single point with band energies, 2 runs (28 atoms, 4×4×4 k-mesh): 26 s (bands at 18 k-points) and 35 s (bands at 19 k-points) on 16 vCPUs.", "r²SCAN+SOC single point with band energies (28 atoms, 3×3×3 k-mesh, bands at 12 k-points): 5 s on one H100 GPU.", "Together these used 47 vCPU-minutes and 5 s of an H100."]}}